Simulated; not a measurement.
{"formula": "LaZr2Ir2", "space_group": "I4/mmm", "property": "relaxed structure and formation energy", "method": {"name": "r²SCAN", "program": "dft", "known_error": "On alloys and other crystals with few anions or none in our tests, it missed measured formation enthalpies by 0.05 eV per atom and volumes by 1.5% on average. Its competing phases and elements may have used any of our builds. Put on one zero, their energies agreed within 0.13 meV per atom in nine of ten, but about one magnetic run in fifty ended in another state."}, "notes": ["A learned potential took the relaxation's first steps, and DFT finished it. No distortion of lower symmetry was looked for, except any that an order of spins or orbitals brings, so the crystal may be unstable against one.", "The values with spin–orbit coupling rest on a further run, with no atom moved. All the others leave it out.", "The hull is built from a list of measured and predicted phases of these elements, in the same method. Most of those were relaxed by a learned potential and then loosely by DFT, which in a few left the potential's cell as it was.", "In our tests the cohesive energies of 22 transition metals missed by 0.4 eV per atom on average, and a compound carries its elements' errors in proportion.", "The states at the Fermi level are averaged over about 0.1 eV.", "The formation energy is relative to double hcp La, ω-Zr (lower in r²SCAN than its usual form) and fcc Ir.", "Our list of phases has no other structure of this formula, so none was compared."], "structure": {"cell": {"a": 4.565, "c": 10.956}, "sites": [["La", "2a", 0, 0, 0], ["Zr", "4d", 0, 0.5, 0.25], ["Ir", "4e", 0, 0, 0.3805]], "relaxed_in": "r²SCAN", "before_relaxation": {"source": "a calculated one from the Open Quantum Materials Database", "space_group": "I4/mmm", "cell": {"a": 4.569, "c": 11.052}, "sites": [["La", "2a", 0, 0, 0], ["Zr", "4d", 0, 0.5, 0.25], ["Ir", "4e", 0, 0, 0.3813]]}}, "values": {"formation_energy_eV_per_atom": -0.857, "energy_above_hull_meV_per_atom": 0, "cohesive_energy_eV_per_atom": 6.77, "band_gap_eV": 0.0, "states_at_fermi_level_per_eV_per_atom": 0.68, "unenhanced_sommerfeld_coefficient_mJ_per_K2_per_mol_of_atoms": 1.6, "density_g_per_cm3": 10.26, "volume_Å3_per_atom": 22.84, "magnetic_order": "none", "formation_energy_with_spin_orbit_eV_per_atom": -0.856, "band_gap_with_spin_orbit_eV": 0.0, "states_at_fermi_level_with_spin_orbit_per_eV_per_atom": 0.74, "dimensions_of_bonding": 3, "is_polar": false, "nearest_neighbours_Å": {"Ir–Ir": 2.62, "Zr–Ir": 2.69, "La–Ir": 3.48}, "neighbours": {"La": "8 Ir at 3.48 Å and 8 Zr at 3.57 Å", "Zr": "4 Ir at 2.69 Å, 4 Zr at 3.23 Å and 4 La at 3.57 Å [distorted cuboctahedron]", "Ir": "1 Ir at 2.62 Å, 4 Zr at 2.69 Å and 4 La at 3.48 Å"}, "lowest_mixture_of_other_formulas": [{"formula": "LaZrIr", "space_group": "P4/nmm", "share_of_atoms": 0.6, "formation_energy_eV_per_atom": -0.757, "structure_is_from": "OQMD"}, {"formula": "ZrIr", "space_group": "Cmcm", "share_of_atoms": 0.4, "formation_energy_eV_per_atom": -0.972, "structure_is_from": "the Materials Project"}], "energy_above_that_mixture_meV_per_atom": -13}, "notes_on_the_results": {"notes": ["No lower state came from starting with parallel or opposed spins."]}, "run_times": {"relaxation_and_ground_state": ["The learned potential PET-MAD, first guess at the structure, which DFT may not use (5 atoms): 9 s on 4 vCPUs (AMD EPYC).", "r²SCAN single point, 8 runs: from 5 s (5 atoms, 288 k-points, light settings) to 40 s (10 atoms, 144 k-points, spin-polarised, light settings) on 4 vCPUs, summing to 2.1 min.", "r²SCAN single point (10 atoms, 144 k-points, spin-polarised, light settings): 12 s on 16 vCPUs (Intel Xeon).", "r²SCAN relaxation (5 atoms, 400 k-points, 5 steps): 16 s on 4 vCPUs (Intel Xeon).", "r²SCAN relaxation (5 atoms, 864 k-points, 4 steps): 10 s on 16 vCPUs (Intel Xeon).", "r²SCAN single point with band energies (5 atoms, 400 k-points, bands at 184 k-points): 11 s on 4 vCPUs (AMD EPYC).", "r²SCAN single point with density of states (5 atoms, 243 k-points, 1,944-point k-mesh for the density of states): 16 s on 4 vCPUs (Intel Xeon).", "r²SCAN+SOC single point with density of states (5 atoms, 243 k-points, 1,944-point k-mesh for the density of states): 22 s on 16 vCPUs (Intel Xeon).", "Together these used 24 vCPU-minutes."]}}